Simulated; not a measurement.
{"material": "rutile TiO₂ with 1 Sc for Ti and 1 Sb for Ti in 16 formula units, in the lowest arrangement found, stress-free", "wanted": "its permittivity, soft modes and gap, as a capacitor's dielectric", "series": ["rutile TiO₂ with 1 M for Ti and 1 Sb for Ti in 16 formula units, in the lowest arrangement found, stress-free: M changes", "rutile TiO₂ with 1 Sc for Ti in 16 formula units, made neutral, in the lowest arrangement found, stress-free: what makes it neutral changes", "rutile TiO₂ with 1 Sc for Ti and 1 M for Ti in 16 formula units, in the lowest arrangement found, stress-free: M changes", "rutile TiO₂ with n times 1 Sc for Ti and 1 Sb for Ti, in the lowest arrangement found, stress-free: the share changes"], "method": "Plane-wave PAW DFT in VASP 6.6.1 (a patched build, r10), at 0 K and without spin, in a neutral periodic cell, Ti₁₄ScSbO₃₂. It has a cutoff of 600 eV, mostly the GW potentials, a correction for Pulay stress, and 8 k-points, moved a quarter of a step off Γ. The learned potential PET-MAD relaxed all 6 distinct arrangements of the added and missing atoms. It then searched for distortions from 190 shaken starts, and PBEsol relaxed its lowest 6 minima and went on from the lowest. The arrangements had two searches, of which the second and longer favoured symmetric ones, and replaced the first only if PBEsol put it 3 meV per formula unit lower. Each functional relaxed the atoms and the lattice itself, and went on downhill wherever a vibration at Γ was unstable, alone or with a strain, whose stiffness was taken from the learned potential. So only distortions with this cell's period were tried. Force constants are by central differences: along all 141 directions in PBEsol, and along the soft and polar ones (27 in r²SCAN+rVV10 and 24 in the LDA) in the others, with PBEsol's between the rest. Optical permittivities and Born charges are by perturbation theory, which VASP doesn't have for meta-GGAs. So each permittivity that is labelled r²SCAN+rVV10 has that functional's structure and forces, but PBEsol's optical part and Born charges on that structure. For fields of 1 MV/cm, the atoms are relaxed at fixed strain under the field's forces on their zero-field Born charges, with the symmetry that the field leaves. Gaps are on a finer mesh through Γ. A hybrid's is for the r²SCAN+rVV10 structure, as PBEsol's gap there plus the hybrid's change from it on a coarse mesh. The dielectric-dependent hybrid is PBE0 with its share of exact exchange set to 1 over PBEsol's mean optical permittivity there.", "definitions": "Permittivities are relative and at fixed strain, for one domain with classical ions at 0 K, and have no part from moving walls, hopping defects or carriers. a, b and c are the conventional axes of the ideal rutile structure, as this cell deforms them. Where it shears them, values along a, b and c are along the three perpendicular directions that lie nearest to them. A mean is a third of the trace. A numerical range is for every force constant being 0.1 eV/Å² stiffer or softer, and a permittivity is given as over a value where a direction that carries a dipole is too flat to resolve. The permittivity between two fields is the change in electric displacement over the change in field, each applied to the relaxed cell. An axis's soft mode is the lowest transverse vibration that gives at least a tenth of the ions' permittivity along it, or else the one that gives most. Where several give about a tenth, a slight change in the forces can change which that is. A negative frequency is an imaginary one. A polar distortion is one that allows a polarisation which the ions on their ideal sites wouldn't, and may be only a dopant's off-centring. Shifts are from the nearest ideal sites, less the anions' mean shift. Their polarisation has no part from the electrons, and includes that of the atoms that move around a dopant or vacancy, which isn't ferroelectricity. Space groups hold within 0.012 Å, and coordinations are Hoppe's effective ones. A cell's framework is the bonds of the cations on Ti's sites, up to 1.3 times each one's mean length. The cell counts as its phase while it keeps most of the ideal framework's bonds, gains few others, and keeps roughly its shape, so it may be tilted, distorted, or rebuilt around a dopant.", "known_errors": ["Against measurements, where the first method is judged by marks that were set beforehand. In these checks alone, a cell with any polar distortion counts as having a 1/ε of 0, since none of the measured crystals is ferroelectric.", "1/ε of rutile, anatase, SnO₂ and GeO₂ at room temperature, in r²SCAN+rVV10, PBEsol and the LDA: 7 values are off by a mean 27%, 31% and 21%, or with signs −23%, −31% and −19% (mark 20%). That misses.", "1/ε of rutile, titanates and BaZrO₃ under 50 K, in r²SCAN+rVV10, PBEsol and the LDA: 6 values are off by a mean 32%, 49% and 31%, or with signs −27%, −49% and −2.7% (mark 20%). That misses.", "1/ε between undoped oxides or their axes, in r²SCAN+rVV10, PBEsol and the LDA: 20 changes are off by 23%, 24% and 26% of their mean size (mark 50%); the sign is right in 20, 20 and 20 of 20 (mark 80%). That passes. Scored again afterwards, with each polar cell's own permittivity: 20 changes are off by 24%, 26% and 26% of their mean size; the sign is right in 20, 19 and 20 of 20.", "1/ε with doping or alloying, in rutile, perovskites and MgO, where Al in rutile has only a sign, in r²SCAN+rVV10, PBEsol and the LDA: 7 changes are off by 132%, 122% and 136% of their mean size (mark 50%); the sign is right in 8, 5 and 7 of 10 (mark 80%). That misses. Scored again afterwards, with each polar cell's own permittivity: 7 changes are off by 62%, 72% and 63% of their mean size; the sign is right in 8, 6 and 7 of 10.", "SrTiO₃'s permittivity between ±1 MV/cm at room temperature, from a fit that is probably extrapolated, and which of two directions in rutile a field lowers more, in r²SCAN+rVV10, PBEsol and the LDA: 1 value is off by 39%, 54% and 17%, or with signs 39%, 54% and 17% (mark 30%); the sign is right in 1, 1 and 1 of 1 (mark 100%). That misses.", "Undoped oxides' soft modes at room temperature, in r²SCAN+rVV10, PBEsol and the LDA: 11 values are off by a mean 17%, 27% and 15%, or with signs −14%, −27% and −9% (mark 15%). That misses.", "Undoped oxides' lattice constants at room temperature, in r²SCAN+rVV10, PBEsol and the LDA: 12 values are off by a mean 0.2%, 0.3% and 1.2%, or with signs −0.2%, −0.3% and −1.2% (mark 0.5%). That passes.", "Undoped oxides' optical permittivity, which for the first method is PBEsol's on its structure, in r²SCAN+rVV10, PBEsol and the LDA: 7 values are off by a mean 15%, 16% and 15%, or with signs 15%, 16% and 15% (mark 10%). That misses.", "Undoped oxides' gaps, mostly optical ones, in HSE06, the dielectric-dependent hybrid, r²SCAN+rVV10, PBEsol and the LDA: 18 values are off by a mean 8%, 6%, 29%, 42% and 40%, or with signs −2.6%, 3.0%, −29%, −42% and −40% (mark 10%); 11 changes are off by 38%, 20%, 38%, 48% and 43% of their mean size (mark 50%); the sign is right in 10, 11, 10, 9 and 10 of 11 (mark 80%). That passes.", "Undoped rutile TiO₂ is much too soft here. Its permittivity in r²SCAN+rVV10 is about 270 along a and 440 along c, against a measured 90 and 167 at room temperature, and 115 and 251 at 4 K (Samara and Peercy). So it probably turns polar too readily with strain or dopants. In PBEsol even the stress-free crystal distorts, by its vibration at (½, ½, ¼), which the real one doesn't.", "A ferroelectric cell's permittivity is that of one frozen domain. So a dopant or strain that makes it more polar can lower it here, and yet raise it at room temperature, by bringing the Curie point nearer. No such permittivity has a check against measurements.", "A finer k-mesh moved a soft mode's force constant by up to 0.1 eV/Å² in rutile, anatase and SrTiO₃, which is about 3% of a permittivity of 100, and 30% of one of 1,000. Equivalent axes can differ by as much. Four cases were repeated whole on finer meshes, which moved their gaps by under 1%.", "In the first 63 repeats in Quantum ESPRESSO, with other potentials, PBEsol's 1/ε differed by a median 3%. Soft crystals differed more: KTaO₃'s permittivity was about 330 here and 2,500 there, and BaO's 109 and 75.", "A doped cell is one arrangement, and not an average over them. So the arrangement, and the cell's shape, can decide the sign of a change, and of a trend with the share.", "The learned potential slightly favours polar forms. Of the first 135 cells that were searched again from another seed, two ended lower, by 1 and 4 meV per formula unit. "], "doubts": ["Some of these results are doubtful; see the notes after them."], "gap_eV": {"HSE06": 3.44, "dielectric-dependent hybrid": 3.12}, "dielectric-dependent_hybrid's_share_of_exact_exchange": 0.137, "space_group": {"r²SCAN+rVV10": "Fmm2, with a polar distortion", "PBEsol": "Fmm2, with a polar distortion", "LDA": "Fmmm"}, "notes_on_the_results": {"doubts": ["In r²SCAN+rVV10, PBEsol and the LDA a vibration that carries a dipole is so soft that the static permittivity along b (the most polarisable axis in PBEsol) is uncertain by more than 20%.", "The functionals differ more than twofold on the static permittivity along b (the most polarisable axis in PBEsol).", "The cell has a polar distortion in r²SCAN+rVV10 and PBEsol but not in the LDA, so their static permittivities lie on opposite sides of a polar instability.", "In r²SCAN+rVV10 and PBEsol the cell is polar, so its permittivity may be a frozen ferroelectric's, and far from that at room temperature.", "In r²SCAN+rVV10 a vibration is so flat that the space group, and the directions of any tilts or polarisation, aren't settled."]}, "run_times": ["a search with the learned potential PET-MAD, 3 runs (48 atoms): 198 to 292 s each on 16 vCPUs (Intel Xeon).", "a search with the learned potential PET-MAD, 3 runs (48 atoms): 299 to 314 s each on 32 vCPUs (AMD EPYC, Intel Xeon).", "PBEsol relaxation in VASP, 21 runs (48 atoms): 166 to 1,205 s each on 32 vCPUs (AMD EPYC, Intel Xeon).", "PBEsol forces on displaced atoms in VASP, 15 runs (48 atoms): 1,352 to 3,134 s each on 32 vCPUs (AMD EPYC, Intel Xeon).", "r²SCAN+rVV10 relaxation in VASP, 4 runs (48 atoms): 602 to 2,224 s each on 32 vCPUs (AMD EPYC).", "PBEsol permittivity and Born charges by perturbation theory in VASP, 3 runs (48 atoms): 2,817 to 4,166 s each on 32 vCPUs (AMD EPYC, Intel Xeon).", "r²SCAN+rVV10 forces on displaced atoms in VASP, 12 runs (48 atoms): 1,228 to 2,141 s each on 32 vCPUs (AMD EPYC, Intel Xeon).", "r²SCAN+rVV10 relaxation under constant forces in VASP, 4 runs (48 atoms): 2,166 to 2,561 s each on 32 vCPUs (AMD EPYC, Intel Xeon).", "r²SCAN+rVV10 levels on a fine mesh in VASP (48 atoms): 1,248 s on 32 vCPUs (AMD EPYC).", "PBEsol relaxation under constant forces in VASP, 4 runs (48 atoms): 664 to 1,399 s each on 32 vCPUs (AMD EPYC, Intel Xeon).", "PBEsol levels on a fine mesh in VASP, 4 runs (48 atoms): 681 to 2,373 s each on 32 vCPUs (AMD EPYC, Intel Xeon).", "LDA relaxation in VASP, 4 runs (48 atoms): 189 to 1,339 s each on 32 vCPUs (AMD EPYC).", "LDA forces on displaced atoms in VASP, 5 runs (48 atoms): 211 to 2,651 s each on 32 vCPUs (AMD EPYC, Intel Xeon).", "LDA permittivity and Born charges by perturbation theory in VASP (48 atoms): 3,168 s on 32 vCPUs (AMD EPYC).", "LDA relaxation under constant forces in VASP (48 atoms): 714 s on 32 vCPUs (AMD EPYC).", "LDA levels on a fine mesh in VASP (48 atoms): 750 s on 32 vCPUs (AMD EPYC).", "HSE06 single point in VASP, 3 runs (48 atoms): 1,209 to 2,284 s each on 32 vCPUs (AMD EPYC).", "dielectric-dependent hybrid single point in VASP (48 atoms): 1,973 s on 32 vCPUs (Intel Xeon)."]}